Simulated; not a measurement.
{"formula": "Tl3LaNp2S6", "space_group": "C2/m", "property": "band gap", "method": {"name": "HSE06, without phonons or spin–orbit coupling", "program": "dft", "known_error": "We have no test on such magnets, and in our tests on four magnetic dioxides of actinides HSE06 missed the measured gap by 0.3 eV on average."}, "notes": ["Whether the gap is direct is judged in the zone of the magnetic cell, which is twice as large as the crystal's primitive cell and folds its bands.", "Spin–orbit coupling, which is left out, splits a partly filled f shell, and may change this gap markedly.", "The remaining notes are on the crystal's structure and ground state.", "A partly filled 5f shell has several states in r²SCAN, and a calculation can end in one that is up to 0.1 eV per atom above the lowest, with another gap and another ranking of the magnetic orders.", "The ground state's moments on neptunium are the spins alone, without the orbital moments that spin–orbit coupling brings. The real moments on neptunium, and their order, may be quite different, or they may vanish.", "r²SCAN puts the filled 5f levels of neptunium too high and the empty ones too low, so the real gap may be much wider than r²SCAN's.", "r²SCAN+rVV10 can choose the wrong magnetic order, or give one to a crystal that really has none."], "values": {"band_gap_eV": 2.23, "gap_type": "indirect", "least_direct_gap_eV": 2.29, "band_gap_with_spin_orbit_eV": null}, "structure": {"cell": {"a": 7.211, "b": 12.481, "c": 7.755, "beta": 108.03}, "sites": [["Tl", "2a", 0, 0, 0], ["Tl", "4g", 0, 0.3341, 0], ["La", "2d", 0, 0.5, 0.5], ["Np", "4h", 0, 0.1667, 0.5], ["S", "4i", 0.2268, 0, 0.7032], ["S", "8j", 0.2391, 0.3294, 0.7054]], "relaxed_in": "r²SCAN+rVV10", "starting_structure": "a calculated one from the Alexandria database"}, "ground_state": {"method": "r²SCAN+rVV10", "program": "dft", "energy_above_hull_meV_per_atom": 13, "band_gap_eV": 1.36, "band_gap_with_spin_orbit_eV": 1.12, "magnetic_order": "antiferromagnetic"}, "notes_on_the_results": {"notes": ["HSE06 with spin–orbit coupling isn't set up here for magnets. The change that the coupling makes in r²SCAN+rVV10 would leave a gap of 1.99 eV, but what it does to this partly filled shell there needn't hold in HSE06."]}, "run_times": {"this_property": ["HSE06 single point with band energies, 2 runs (24 atoms, 12 k-points, bands at 9 k-points, spin-polarised): 19 to 22 min each on 32 vCPUs (Intel Xeon).", "PBEsol+U single point, with its SCF unconverged (24 atoms, 4 k-points, spin-polarised): 2.6 min on 4 vCPUs (Intel Xeon).", "PBEsol+U single point, 2 runs (24 atoms, 4 k-points, spin-polarised): 24 s to 10 min each on 4 vCPUs (Intel Xeon).", "PBEsol+U search for the lowest filling of the orbitals (24 atoms, 4 k-points, spin-polarised, light settings): 2.0 min on 4 vCPUs (Intel Xeon).", "Together these used 23 vCPU-hours."]}}